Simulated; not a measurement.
{"material": "amorphous Al₅₀Si₅₀ oxynitride with 38% N", "family": "silicate glasses and oxynitrides", "design": {"base": "Al", "second": "Si", "second_percent": 50, "third": null, "third_percent": 0, "fourth": null, "fourth_percent": 0, "nitrogen": 38}, "nominal_atomic_percent": {"Al": 20.24, "N": 22.62, "O": 36.9, "Si": 20.24}, "method": "One cell of this glass, which learned potentials quenched from the melt and DFT then relaxed. One cell's values scatter about the glass's. Springs kept the hot anions from pairing. So fast a quench leaves more disorder than a real glass has, and the composition may really crystallise or unmix. VASP then calculated the cells in r²SCAN+rVV10 at one k-point, without spin. A cell counts as relaxed if no force is over 0.15 eV/Å. A learned potential proposes how the ions follow a strain or a field, and directions in which it slides are pinned. That can leave one cell's modulus a fifth too high. The moduli are Voigt's averages, an upper bound. Neighbours are counted within 1.32 times the cation's usual distance to its three nearest anions, and their means are over the cations. The mean bond length averages each kind of bond's median. The formation energy is from the elements' crystals and molecules, whose runs had their own cutoff and k-meshes, with no correction. The electrons' responses are plain r²SCAN's. The spectrum is of independent electrons on a finer mesh, with the empty bands raised by HSE06's shift. Tauc's line is fitted where α is 30,000 to 200,000 per cm, and no gap is given where it ends well below the cells' lowest transitions. The index is at 633 nm, from ε∞ in a finite field, with that spectrum's dispersion.", "check_against_measurements": {"summary": "Against measurements on dense films and bulk glasses of oxides and oxynitrides, this method's mean error, and its root-mean-square error in a change, were: density 1% low and 5% (45 cases); Young's modulus 18% low and 21% (29 cases); index 1% high and 3% (34 cases); dielectric constant κ 3% low and 37% (76 cases); Tauc gap 13% low and 23% (31 cases, and 1 with no value). Over amorphous materials of all sorts, they were 1% high and 2% for 50 bond lengths, and 1% high and 13% for 53 coordination numbers. No formation energy or thermal conductivity was compared.", "properties": {"density": {"bar": "met", "least_change_taken_as_resolved": "12%"}, "Young's modulus": {"bar": "missed, with an error in a change of 21% (23% among films), against a bar of 11% and 64% for predicting no change", "least_change_taken_as_resolved": "26%"}, "refractive index": {"bar": "missed, with an error in a change of 4.1% among films, against a bar of 3.5% and 19% for predicting no change", "least_change_taken_as_resolved": "7%"}, "dielectric constant κ": {"bar": "missed, with an error in a change of 37% (45% among films), against a bar of 15% and 90% for predicting no change", "least_change_taken_as_resolved": "57%"}, "Tauc gap": {"bar": "missed, with an error in a change of 23%, against a bar of 9% and 39% for predicting no change", "least_change_taken_as_resolved": "26%"}, "mean bond length": {"bar": "missed, with an error in a change of 2.7% among films, against a bar of 2% and 22% for predicting no change", "least_change_taken_as_resolved": "4%"}, "mean coordination number": {"bar": "missed, with an error in a change of 13% (15% among films), against a bar of 10% and 69% for predicting no change", "least_change_taken_as_resolved": "17%"}}}, "atoms_in_the_cell": {"Al": 19, "N": 23, "O": 36, "Si": 21}, "density_g_per_cm3": 2.972, "youngs_modulus_gpa": 179.194, "mean_coordination": 4.15, "mean_bond_length_angstrom": 1.761, "formation_energy_ev_per_atom": -2.285, "static_dielectric_constant": 7.276, "refractive_index": 1.784, "tauc_gap_ev": 5.323, "bulk_modulus_gpa": 132.174, "shear_modulus_gpa": 70.325, "electronic_dielectric_constant": 3.119, "hse06_gap_between_levels_at_gamma_ev": 4.382, "failures": [], "structure_from_the_learned_potential": {"cubic_cell_side_angstrom": 10.396, "positions_angstrom": {"Al": [[0.711, 3.913, 5.929], [1.189, 5.981, 4.184], [5.267, 5.601, 10.338], [5.916, 6.702, 2.291], [5.741, 2.492, 0.143], [8.242, 1.451, 10.272], [6.495, 0.235, 8.03], [7.918, 6.058, 8.918], [6.912, 5.675, 5.967], [10.072, 6.537, 7.081], [10.023, 2.299, 7.828], [8.026, 9.128, 1.605], [2.065, 7.462, 1.651], [6.83, 8.178, 4.954], [0.199, 7.45, 9.786], [5.244, 9.006, 0.313], [5.514, 7.742, 8.001], [1.075, 0.1, 8.676], [0.562, 2.512, 0.284]], "N": [[9.289, 9.718, 2.75], [10.187, 7.061, 3.535], [8.492, 10.018, 0.079], [4.975, 5.431, 5.595], [0.559, 6.079, 8.655], [0.478, 3.662, 3.988], [7.994, 9.703, 7.599], [3.61, 9.72, 10.393], [4.71, 3.03, 7.077], [3.751, 8.302, 7.887], [5.299, 7.853, 3.803], [4.178, 0.208, 3.277], [8.517, 1.991, 3.948], [4.077, 2.172, 9.759], [4.898, 2.488, 4.658], [6.947, 9.871, 4.23], [3.104, 3.108, 2.699], [1.815, 8.932, 2.94], [8.705, 4.677, 2.593], [6.204, 9.059, 9.158], [2.518, 3.711, 5.367], [2.747, 0.419, 8.051], [10.315, 0.597, 7.519]], "O": [[10.05, 2.367, 1.738], [3.856, 4.871, 0.67], [7.754, 7.316, 2.159], [2.957, 9.64, 5.491], [7.524, 2.859, 0.783], [10.098, 8.251, 6.861], [2.66, 7.24, 0.01], [1.836, 1.176, 4.052], [9.578, 2.313, 9.52], [6.418, 5.205, 1.337], [6.21, 9.521, 1.743], [4.491, 5.631, 3.012], [0.906, 3.547, 7.736], [7.699, 6.613, 4.541], [9.418, 2.996, 6.335], [8.327, 5.865, 7.23], [6.715, 1.454, 9.31], [1.287, 4.007, 10.317], [5.607, 4.021, 9.471], [7.053, 1.706, 6.333], [1.221, 8.823, 9.175], [5.173, 7.295, 0.805], [8.753, 7.624, 9.4], [8.491, 5.062, 10.185], [0.331, 7.85, 1.151], [0.41, 5.63, 5.787], [2.708, 6.765, 4.687], [5.099, 0.26, 6.788], [7.343, 4.114, 5.316], [2.036, 5.773, 2.4], [9.365, 10.152, 5.262], [6.146, 6.355, 8.919], [3.112, 4.621, 8.503], [6.359, 7.514, 6.479], [5.449, 2.075, 1.83], [1.537, 1.097, 10.148]], "Si": [[5.408, 1.82, 6.125], [2.873, 8.497, 9.39], [0.138, 8.57, 2.766], [5.533, 9.574, 3.294], [4.252, 3.446, 8.658], [8.707, 6.334, 3.209], [2.624, 10.119, 3.925], [1.483, 4.681, 8.867], [8.056, 2.723, 5.449], [3.177, 0.818, 9.668], [3.523, 9.792, 7.001], [7.85, 4.433, 1.112], [1.981, 2.832, 3.986], [9.54, 3.153, 3.058], [4.257, 6.507, 4.474], [3.325, 4.731, 2.131], [9.481, 9.744, 6.805], [4.184, 3.881, 5.651], [8.527, 0.222, 3.99], [7.954, 9.084, 9.175], [4.459, 1.978, 3.057]]}}, "structure_relaxed_by_dft": {"cubic_cell_side_angstrom": 10.378, "positions_angstrom": {"Al": [[0.715, 3.902, 5.917], [1.179, 5.983, 4.178], [5.26, 5.596, 10.318], [5.899, 6.687, 2.287], [5.745, 2.478, 0.131], [8.236, 1.447, 10.248], [6.524, 0.251, 7.976], [7.906, 6.043, 8.9], [6.891, 5.67, 5.961], [10.063, 6.528, 7.065], [10.013, 2.307, 7.82], [8.015, 9.113, 1.59], [2.069, 7.446, 1.655], [6.815, 8.166, 4.945], [0.194, 7.431, 9.785], [5.235, 8.999, 0.308], [5.507, 7.736, 7.985], [1.06, 0.098, 8.678], [0.563, 2.509, 0.296]], "N": [[9.274, 9.712, 2.735], [10.161, 7.057, 3.536], [8.497, 10.005, 0.068], [4.968, 5.422, 5.588], [0.561, 6.076, 8.64], [0.473, 3.657, 3.985], [7.995, 9.649, 7.56], [3.594, 9.696, 0.006], [4.699, 3.017, 7.068], [3.738, 8.279, 7.876], [5.277, 7.846, 3.792], [4.161, 0.209, 3.258], [8.486, 1.993, 3.944], [4.071, 2.168, 9.749], [4.888, 2.474, 4.646], [6.934, 9.858, 4.223], [3.095, 3.095, 2.691], [1.819, 8.911, 2.932], [8.687, 4.669, 2.592], [6.201, 9.057, 9.132], [2.516, 3.698, 5.359], [2.733, 0.412, 8.044], [10.301, 0.605, 7.501]], "O": [[10.029, 2.358, 1.744], [3.849, 4.867, 0.664], [7.738, 7.308, 2.14], [2.959, 9.63, 5.48], [7.516, 2.842, 0.789], [10.119, 8.238, 6.828], [2.645, 7.215, 0.014], [1.821, 1.169, 4.046], [9.568, 2.32, 9.507], [6.404, 5.196, 1.339], [6.207, 9.515, 1.732], [4.475, 5.62, 3.009], [0.912, 3.549, 7.726], [7.669, 6.597, 4.522], [9.401, 2.988, 6.328], [8.316, 5.866, 7.21], [6.722, 1.463, 9.268], [1.296, 4.002, 10.309], [5.608, 4.014, 9.456], [7.033, 1.679, 6.342], [1.205, 8.804, 9.168], [5.164, 7.29, 0.802], [8.738, 7.604, 9.388], [8.475, 5.046, 10.166], [0.328, 7.836, 1.156], [0.408, 5.618, 5.775], [2.695, 6.75, 4.69], [5.083, 0.249, 6.781], [7.318, 4.099, 5.339], [2.02, 5.757, 2.406], [9.369, 10.146, 5.241], [6.135, 6.347, 8.903], [3.113, 4.627, 8.485], [6.333, 7.497, 6.46], [5.447, 2.06, 1.817], [1.53, 1.099, 10.14]], "Si": [[5.384, 1.807, 6.111], [2.857, 8.474, 9.375], [0.136, 8.562, 2.761], [5.524, 9.566, 3.283], [4.245, 3.441, 8.65], [8.689, 6.327, 3.201], [2.615, 10.1, 3.914], [1.485, 4.684, 8.859], [8.035, 2.709, 5.451], [3.171, 0.813, 9.659], [3.509, 9.767, 6.997], [7.835, 4.419, 1.114], [1.973, 2.823, 3.982], [9.516, 3.148, 3.061], [4.244, 6.496, 4.474], [3.308, 4.716, 2.123], [9.487, 9.726, 6.78], [4.178, 3.876, 5.645], [8.513, 0.225, 3.978], [7.949, 9.069, 9.149], [4.45, 1.973, 3.043]]}}, "run_times": ["melt and quench on the learned potential PET-MAD-S 1.6 (with VASP's single points, to correct its pressure), 6 runs (99 to 101 atoms): 5,955 to 6,715 s each on 4 vCPUs (AMD EPYC).", "r²SCAN+rVV10 relaxation in VASP, 6 runs (99 to 101 atoms): 149 to 371 s each on 16 vCPUs (AMD EPYC, Intel Xeon).", "r²SCAN response to a field in VASP, 4 runs (99 to 101 atoms): 390 to 828 s each on 16 vCPUs (AMD EPYC, Intel Xeon).", "r²SCAN+rVV10 force constants in VASP, 4 runs (99 to 101 atoms): 306 to 423 s each on 16 vCPUs (AMD EPYC, Intel Xeon).", "r²SCAN+rVV10 elastic constants in VASP, 6 runs (99 to 101 atoms): 430 to 1,386 s each on 16 vCPUs (AMD EPYC, Intel Xeon).", "HSE06 levels in VASP, 4 runs (99 to 101 atoms): 88 to 123 s each on 16 vCPUs (AMD EPYC).", "r²SCAN optical spectrum in VASP, 4 runs (99 to 101 atoms): 308 to 731 s each on 16 vCPUs (AMD EPYC, Intel Xeon)."]}